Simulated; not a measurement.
{"formula": "RbNpI2Br6", "space_group": "P-1", "property": "electric field gradients and quadrupole couplings", "method": {"name": "r²SCAN+rVV10", "program": "dft", "known_error": "In our tests on 74 crystals, none a known magnet or with a U, 83 quadrupole couplings lay typically 10% from the measured ones, but small ones can be far off, and in four salts with nearly degenerate d orbitals Fe's Mössbauer splittings were mostly 1.6 to 3 times too large."}, "notes": ["The gradients are for atoms at rest. Vzz is the tensor's principal value of largest size. A coupling is the size of eQVzz/h, for the isotope's tabulated quadrupole moment Q (Stone, IAEA, INDC(NDS)-0833, 2021). A site's number counts its element's sites in the structure's order.", "Spin–orbit coupling is left out, which can move the gradients at and beside Np and I. In our tests it moved some heavy elements' by next to nothing, and Bi's in Bi₂Se₃ by over half.", "The gradients are those of the magnetic state, whose order, uneven filling of the orbitals or slight distortion can give a site a gradient or an asymmetry that the structure's symmetry forbids. Where it makes a site's atoms differ, the largest is given. An NQR line leaves out the hyperfine field of that order, which would split it.", "The remaining notes are on the crystal's structure and ground state.", "A partly filled 5f shell has several states in r²SCAN, and a calculation can end in one that is up to 0.1 eV per atom above the lowest, with another gap and another ranking of the magnetic orders.", "The ground state's moments on neptunium are the spins alone, without the orbital moments that spin–orbit coupling brings. The real moments on neptunium, and their order, may be quite different, or they may vanish.", "r²SCAN puts the filled 5f levels of neptunium too high and the empty ones too low, so the real gap may be much wider than r²SCAN's, as it was by 1.5 to 2 eV in our tests of three dioxides.", "With spin–orbit coupling a gap in r²SCAN+rVV10 is usually too narrow, so it needn't be nearer the real one than the gap without.", "r²SCAN+rVV10 can choose the wrong magnetic order, or give one to a crystal that really has none."], "caution": "The crystal's structure or ground state is in some doubt; see the notes after the results.", "structure": {"cell": {"a": 6.821, "b": 7.465, "c": 8.751, "alpha": 68.83, "beta": 80.78, "gamma": 63.89}, "sites": [["Rb", "1a", 0, 0, 0], ["Np", "1f", 0.5, 0, 0.5], ["I", "2i", 0.1608, 0.5277, 0.8906], ["Br", "2i", 0.0765, 0.1639, 0.573], ["Br", "2i", 0.416, 0.9701, 0.2232], ["Br", "2i", 0.4455, 0.4038, 0.3351]], "relaxed_in": "r²SCAN+rVV10", "starting_structure": "a calculated one from the Alexandria database"}, "values": {"sites": {"Rb": {"Vzz_1e21_V_per_m2": -2.98, "asymmetry": 0.41, "isotope": "87Rb", "quadrupole_coupling_size_MHz": 9.63, "highest_NQR_line_MHz": 4.95}, "Np": {"Vzz_1e21_V_per_m2": null}, "I": {"Vzz_1e21_V_per_m2": 129, "asymmetry": 0.07, "isotope": "127I", "quadrupole_coupling_size_MHz": 2153, "highest_NQR_line_MHz": 645}, "Br1": {"Vzz_1e21_V_per_m2": 14.1, "asymmetry": 0.24, "Vzz_axis": "towards a neighbouring Np", "isotope": "79Br", "quadrupole_coupling_size_MHz": 105, "highest_NQR_line_MHz": 53.2}, "Br2": {"Vzz_1e21_V_per_m2": 12.6, "asymmetry": 0.11, "Vzz_axis": "towards a neighbouring Np", "isotope": "79Br", "quadrupole_coupling_size_MHz": 94.1, "highest_NQR_line_MHz": 47.2}, "Br3": {"Vzz_1e21_V_per_m2": 14.2, "asymmetry": 0.57, "Vzz_axis": "at 23° to its shortest bond (to Np)", "isotope": "79Br", "quadrupole_coupling_size_MHz": 106, "highest_NQR_line_MHz": 56.0}}}, "ground_state": {"method": "r²SCAN+rVV10", "program": "dft", "energy_above_hull_meV_per_atom": 77, "magnetic_order": "antiferromagnetic", "kind_of_order_is_decided_in_this_method": false}, "notes_on_the_results": {"notes": ["In 10²¹ V/m², Vzz comes out as −8.66 (asymmetry 0.20) at Np. That isn't given as a value, since the f shell may be partly filled, and this calculation can't be relied on for which of its orbitals are filled.", "By Löwdin's projections, Br1's p orbital along the axis of Vzz holds 1.63 electrons, and the two across it 1.80 each on average; Br2's p orbital along the axis of Vzz holds 1.66 electrons, and the two across it 1.81 each on average; Br3's p orbital along the axis of Vzz holds 1.64 electrons, and the two across it 1.80 each on average. These counts move charge from anions to cations, so they compare only between sites with like neighbours, and to about 0.03 electron. In our tests an imbalance of under 0.2 electron followed the gradient poorly.", "The remaining notes are on the crystal's structure and ground state.", "The crystal's relaxation moved far from the starting structure.", "The crystal's relaxation began in space group P1 with 10 atoms in the primitive cell, and ended within 0.03 Å of the higher symmetry of space group P-1.", "The magnetic order is undecided, since the lowest states are too close to rank with confidence.", "The gap depends on the order: in r²SCAN+rVV10 and on the same k-points, another state, with a net moment of 2.0 μB per formula unit, has a gap that is 0.10 eV narrower."]}, "run_times": {"this_property": ["r²SCAN+rVV10 single point with electric field gradients (20 atoms, 60 k-points, spin-polarised): 9.8 min on 16 vCPUs (Intel Xeon).", "r²SCAN+rVV10 single point (20 atoms, 60 k-points, spin-polarised): 11 min on 16 vCPUs (Intel Xeon).", "Together these used 5.7 vCPU-hours."]}}